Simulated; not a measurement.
{"formula": "SmRh3C", "space_group": "Pm-3m", "property": "surface energy and work function", "of": {"face": "(1 1 0)", "terminations": ["SmRhC, with 2 Rh at 1.48 Å beneath it as cut", "2 Rh, with SmRhC at 1.48 Å beneath it as cut"]}, "method": {"name": "r²SCAN on a slab", "program": "our DFT code", "known_error": "In our r²SCAN tests, work functions were 0.2 eV too low on average and up to 0.7 (37 faces of 16 crystals), and five elements' mean surface energies within 21% of measurement; compounds' are untested."}, "notes": ["The surface stress is rough: in our test on one face of a metal, it went from 0.8 to 1.9 N/m with the mesh and the thickness.", "The cut breaks 24.3 Rh–Rh (2.96 Å), 24.3 Sm–Rh (2.96 Å) and 8.1 Rh–C (2.09 Å) bonds per nm², for the two new faces together.", "The slab's two sides differ, so its energy and stress are their means, and any pair of numbers is in the order of the terminations.", "The slab is bare and stoichiometric. A learned potential (PET-OMat) chose its cut and starting positions, from which r²SCAN relaxed it, with its middle held. A reconstruction may have been missed, and no other thickness was tried.", "The remaining notes are on the crystal's structure and ground state.", "Sm is calculated as trivalent, with its 4f electrons held in the core, so their moment and levels are left out. Its PAW file is pslibrary's, regenerated with an added f projector that was set by agreement with VASP."], "structure": {"cell": {"a": 4.18}, "sites": [["Sm", "1a", 0, 0, 0], ["Rh", "3c", 0, 0.5, 0.5], ["C", "1b", 0.5, 0.5, 0.5]], "relaxed_in": "r²SCAN", "starting_structure": "a calculated one from the Materials Project", "slab": {"atoms": 25, "thickness_A": 14.8, "surface_cell": {"a": 4.18, "b": 5.91, "gamma": 90.0}}}, "values": {"mean_surface_energy_J_per_m2": 2.13, "work_function_eV": [3.24, 3.99], "mean_tensile_surface_stress_averaged_over_directions_N_per_m": 2.7, "outer_atoms_move_out_from_slab_middle_A": [{"Sm": 0.0, "Rh": -0.13, "C": 0.05}, {"Rh": -0.18}]}, "ground_state": {"method": "r²SCAN", "program": "our DFT code", "energy_above_hull_meV_per_atom": 0, "magnetic_order_without_4f_moments": "none"}, "notes_on_the_results": {"notes": ["Another cut of this face gives 1.88 J/m²."]}, "run_times": {"this_property": ["The learned potential PET-OMat, first guess at the structure, which DFT may not use (5 atoms): 7 s on 4 vCPUs (AMD EPYC).", "The learned potential PET-OMat, screening and relaxations of candidate slabs, 3 runs (at most 112 atoms): from 27 s (1 face) to 96 s (7 faces) on 16 vCPUs, summing to 2.6 min.", "Our DFT code, r²SCAN relaxation in a fixed cell, 5 runs (cell with vacuum): from 21 s (20 atoms, 81 k-points, 5 steps) to 2.2 min (60 atoms, 28 k-points, 6 steps) on 16 vCPUs (AMD EPYC), summing to 5.1 min.", "Our DFT code, r²SCAN single point, 7 runs: from 18 s (10 atoms, 1,540 k-points) to 1.8 min (60 atoms, 60 k-points, cell with vacuum) on 16 vCPUs (AMD EPYC), summing to 5.1 min.", "Our DFT code, r²SCAN single point, 3 runs (5 atoms): from 17 s (2,704 k-points) to 39 s (2,700 k-points) on 4 vCPUs (AMD EPYC), summing to 90 s.", "Together these used 3.5 vCPU-hours.", "These runs were for 5 cuts of its faces together."]}}